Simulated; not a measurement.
{"formula": "ScNbCu", "space_group": "P4/nmm", "property": "plasma frequency and Fermi velocity", "method": {"name": "r²SCAN", "program": "The DFT code and BoltzTraP2 26.3.1", "known_error": "In our tests on 28 metals, its plasma frequencies missed the measured ones by 13% in the median and were mostly too high, most of all in the magnets Fe and FeSn, at 1.7 and 2.6 times the measured."}, "notes": ["BoltzTraP2 interpolated the bands from 440 irreducible k-points. The sums over the Fermi surface are at 300 K, without spin–orbit coupling. The plasma frequency is Drude's, unscreened. All electrons are taken to have one mean free path λ, which isn't calculated. Correlations that make electrons heavier are left out."], "structure": {"origin_choice": 2, "cell": {"a": 3.374, "c": 9.194}, "sites": [["Sc", "2c", 0.25, 0.25, 0.2232], ["Nb", "2c", 0.25, 0.25, 0.5703], ["Cu", "2c", 0.25, 0.25, 0.9307]], "relaxed_in": "r²SCAN", "starting_structure": "a calculated one from the Alexandria database"}, "values": {"plasma_frequency_eV": 4.11, "rms_fermi_velocity_1e5_m_per_s": 4.05, "resistivity_times_mean_free_path_1e-16_ohm_m2": 12.5, "lowest_plasma_frequency_eV": 3.35, "highest_plasma_frequency_eV": 4.45, "resistivity_times_mean_free_path_along_best_axis_1e-16_ohm_m2": 10.3, "resistivity_times_mean_free_path_along_worst_axis_1e-16_ohm_m2": 22.2}, "ground_state": {"method": "r²SCAN", "program": "dft", "energy_above_hull_meV_per_atom": 118, "magnetic_order": "none"}, "notes_on_the_results": {"notes": ["The plasma frequency is 4.45 eV in the ab plane and 3.35 along c, with a root mean square of 4.11. On their own k-mesh, these sums have 0.69 states per eV and atom at the Fermi level.", "The resistivity times λ is 10.3 × 10⁻¹⁶ Ω m² in the ab plane and 22.2 along c, with a harmonic mean of 12.5."]}, "run_times": {"this_property": ["r²SCAN single point with band energies, 4 runs (6 atoms, 384 k-points): from 8 s (bands at 84 k-points) to 12 s (bands at 320 k-points) on 4 vCPUs (AMD EPYC), summing to 41 s.", "r²SCAN single point with band energies (6 atoms, 384 k-points, bands at 440 k-points): 4 s on 16 vCPUs (AMD EPYC).", "BoltzTraP2, band interpolation and Boltzmann transport, 3 runs (6 atoms, 6 bands): from 4 s (84 irreducible k-points) to 5 s (440 irreducible k-points) on 4 vCPUs (Intel Xeon), summing to 13 s.", "Together these used 4.7 vCPU-minutes."]}}